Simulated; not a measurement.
{"subject": "InAs with Si on 3.12% of the As sites (5.6×10²⁰ cm⁻³)", "series": ["Dopants on 3.12% of the As sites of InAs (5.6×10²⁰ cm⁻³)", "Si on As in InAs"], "host": {"name": "InAs", "space_group": "F-43m", "conventional_vectors_ang": {"a": [6.082, 0.0, 0.0], "b": [0.0, 6.082, 0.0], "c": [0.0, 0.0, 6.082]}, "about": "Its lattice was relaxed beforehand in our DFT code, with r²SCAN+rVV10.", "conduction_edge_at": "Γ", "valence_edge_at": "Γ"}, "cell": {"about": "One neutral dopant in a periodic cell with the undoped lattice, so the dopants form an ordered array, all of them substitutional, with no pairs, clusters or compensating defects. It doesn't show whether so much can be dissolved, or how much of it would be active in a real sample. In particular, one neutral dopant can't form a negative DX centre by taking another's electron.", "formula": "In32As31Si", "nearest_dopants_apart_ang": 12.2, "vectors_ang": [[12.165, 0.0, 0.0], [0.0, 12.165, 0.0], [0.0, 0.0, 12.165]]}, "structure": {"method": "r²SCAN in VASP 6.6.1 (our patched build), on a k-mesh of 3×3×3, through Γ, with our own optimiser. PBEsol first relaxed 6 starts with no symmetry in a cell of 64 atoms: the dopant on its site, with its neighbours moved out or in, with a bond broken in either of two ways, and shaken. r²SCAN then relaxed the lowest few there, each with the symmetry that it nearly had, and the best once more with no symmetry and a bond stretched. A form with less symmetry is taken only if it's lower by about 0.03 eV. In r²SCAN, a dopant whose valence differs from the replaced atom's began with a moment, and unless one is given lost it, or was lower without it. A hybrid's own relaxation, which wasn't run, might trap a carrier that this leaves free.", "site": "As site, beside 4 In", "point_group": "-43m", "keeps_the_site's_symmetry": true, "dopant's_move_ang": 0.0, "bonds_ang": ["In 2.556", "In 2.556", "In 2.556", "In 2.556"], "the_replaced_atom's_bonds_ang": ["In 2.634", "In 2.634", "In 2.634", "In 2.634"], "atoms_near_the_dopant_ang": ["Si 0.000 0.000 0.000", "In -1.476 -1.476 -1.476", "In -1.476 1.476 1.476", "In 1.476 -1.476 1.476", "In 1.476 1.476 -1.476"]}, "lattice_strain": {"method": "r²SCAN in VASP 6.6.1 (our patched build): the doped cell's stress, less the undoped cell's and corrected for the plane waves' cutoff and the forces left on its atoms, over the host's stiffness. This is the strain that would free the cell, to first order, averaged over the dopant's orientations. It includes the free carriers' own effect. The bands below are at the undoped lattice, and the gap's further change is the undoped host's under this strain, in r²SCAN.", "known_error": "Against measured lattices, for 17 dopants in Si, Ge, diamond, GaAs, GaSb and two oxides, the median error in the strain over the dopants' density was 0.25 Å³, or 9%, with every sign right, which passed our check. In those oxides, Nb's in SrTiO₃ was 1% too large, and Sn's in In₂O₃ 37% too small. It has no layered host.", "mean_linear_strain_percent": -0.03, "linear_strain_over_the_dopants'_density_ang3": -0.55, "gap's_further_change_eV": 0.005}, "bands": {"method": "Each method is a self-consistent run in VASP 6.6.1 (our patched build) on the structure above, with a Gaussian smearing of 0.08 eV and no spin–orbit coupling. Our own script unfolds its orbitals by projecting them on the host's Bloch states. A doped cell's band edge is where most of the weight of the host's edge state has gone, so the dopant's own states may lie in the gap beyond it. Where the dopant splits degenerate states, an edge or valley is the mean of those that fold onto one k-point of the cell. Changes are from the same cell with no dopant, and an edge's own shift is against the mean potential at the cores of the host's atoms beyond the dopant's neighbours. A share on an atom is that of the weight within all the atoms' spheres. Carriers count as free where over half of their orbital (or 35%, if that gives a whole number of them) lies on the host's few states nearest the edge, or nearly all on its nearest dozen, and the edge itself holds some. Two filled orbitals that share one such state evenly count as one. The plane waves reach 330 eV, with the PAW files As_GW, In_d_GW and Si_GW. The undoped host's Fermi surface for that many carriers comes from fine k-meshes of its primitive cell, in the same method, at 0 K, and gives the rigid bands' values. The unfolded band's shift and slope at 4 pairs of k-points then give the values with the dopant, and those with the same carriers in a uniform background in its place. Those points lie away from the array's Bragg planes, on HSE06's surface for the nearest of 0.5, 1, 2 or 3 carriers in the cell. An ordered array also slows an orbital just by mixing in the host's states that it folds nearby, as a random alloy wouldn't. So the slope is divided by that which the same mixture of up to 14 of the nearest would have in the rigid bands. The Fermi level and the edges keep the array's repulsion between those states, except among nearly level ones, whose mean is taken. The optical mass is ne²/ε₀ωp², with ωp unscreened, so a measured plasma edge lies lower by about √ε∞. It has no enhancement by phonons. None of these functionals has the carriers' dynamical screening, which narrows a real doped crystal's gap, and only the hybrid has part of their exchange. The absorption edge is the lowest vertical transition that the carriers don't block, whether or not it's allowed, with no excitons or band tails. The band that holds no carriers is taken to shift as its edge does. The array folds host states near the valence edge onto each other, and the dopant's self-consistent potential mixes them. The scattering potential is the root-mean-square matrix element between those that first become nearly level, about 0.24 eV from the edge and 0.52 Å⁻¹ apart, times the cell's volume. Where a second band is nearly level at the same wavevector, the mean includes the element with it too, which may be zero by symmetry. In the Born approximation the rate of scattering between them goes as its square. It isn't a mobility, and says nothing of scattering between other states. It's left out where the dopant mixes them strongly with further levels.", "known_error": "The masses missed our check against measured plasma energies: for 10 pairs of host and dopant, HSE06's median error was 32%, and the meta-GGAs' 19 to 34%. In HSE06, Mo in In₂O₃ got no mass, and counts as a miss. P in Ge was within 1%, Sn in In₂O₃ about 10% too light, C in GaAs 45% too heavy, and Nb in SrTiO₃ 65% too light. Two labs' masses for Al in ZnO themselves differ by a factor of 1.8. The rise of the absorption edge, or of the Fermi level over the valence edge, missed our check: for 10 donors in oxides and GaN, HSE06's was always above the measured one, by a median of 0.24 eV, or 82%, and the meta-GGAs' by 0.23 to 0.29 eV. It had the right order in 39 of the 41 pairs of one lab's samples that differ by over 0.05 eV. The gap's narrowing by carriers missed our check: for Si in β-Ga₂O₃ and Zn in GaAs, HSE06 gave only about 12% of that inferred from measurements, and the meta-GGAs about 5%. In our tests on F in ZnO and Al in Si, a cutoff of 620 eV with finer grids moved the meta-GGAs' change of gap, Fermi level and mass by at most 1%. For Al in 54 atoms of Si, a finer k-mesh moved HSE06's by 3%, 1% and under 1%. The array's shape matters. For 147 dopants in two shapes of cell, scaled to one concentration, r²SCAN's change of gap differed by a median of 0.012 eV (28% of it), and for one in ten by over 0.04 eV, or more than its own size. Between two shapes of cell, for 120 donors and acceptors in r²SCAN, the dopant's effect on the Fermi level differed by a median of 0.006 eV (2% of its depth), and for one in ten by over 0.04 eV (9%). Its effect on the mass differed by under 4% of the mass for nine in ten. ", "HSE06, a screened hybrid": {"k_mesh": "2×2×2, shifted off Γ", "spin": "It was run without spin.", "outcome": "Each dopant gives 1 free hole to the host's valence band, or 5.6×10²⁰ cm⁻³.", "undoped_gap_eV": 0.381, "gap_change_eV": -0.013, "conduction_edge": {"shift_eV": 0.098, "weight_kept_percent": 98, "on_the_dopant_percent": 1.2}, "valence_edge": {"shift_eV": 0.111, "weight_kept_percent": 96, "on_the_dopant_percent": 3.9}, "free_holes": {"with_the_dopant": {"fermi_level_below_the_valence_edge_eV": 0.183, "fermi_level_below_the_conduction_edge_eV": 0.552, "absorption_edge's_rise_eV": 0.344, "optical_mass_in_electron_masses": 0.436, "unscreened_plasma_energy_eV": 1.33}, "undoped_in_a_uniform_background": {"gap_change_eV": -0.008, "fermi_level_below_the_valence_edge_eV": 0.193, "absorption_edge's_rise_eV": 0.359, "optical_mass_in_electron_masses": 0.44, "unscreened_plasma_energy_eV": 1.32}, "undoped_with_rigid_bands": {"fermi_level_below_the_valence_edge_eV": 0.19, "absorption_edge's_rise_eV": 0.364, "optical_mass_in_electron_masses": 0.442, "unscreened_plasma_energy_eV": 1.32, "states_at_the_fermi_level_per_eV_cm3": 4.5e+21}}, "band_at_the_fermi_surface": {"slope_over_the_undoped_band's": 1.01, "at_each_pair_of_k_points": [1.02, 1.02, 1.01, 1.01], "with_only_the_seven_nearest_put_down_to_the_array": 0.99, "with_the_array's_own_slowing": 0.94, "weight_kept_percent": 90, "on_the_dopant_percent": 4.9, "mostly_in_its_shell": "p", "on_the_replaced_atom_when_undoped_percent": 2.3}, "scattering_potential_for_holes_eV_ang3": 74.0}, "r²SCAN, a meta-GGA": {"k_mesh": "6×6×6, shifted off Γ", "spin": "It was run without spin.", "outcome": "Each dopant gives 1 free hole to the host's valence band, or 5.6×10²⁰ cm⁻³.", "gap_change_eV": 0.008, "conduction_edge": {"shift_eV": 0.099, "weight_kept_percent": 98, "on_the_dopant_percent": 1.2}, "valence_edge": {"shift_eV": 0.091, "weight_kept_percent": 96, "on_the_dopant_percent": 3.8}, "free_holes": {"with_the_dopant": {"fermi_level_below_the_valence_edge_eV": 0.173, "fermi_level_below_the_conduction_edge_eV": 0.309, "absorption_edge's_rise_eV": 0.353, "optical_mass_in_electron_masses": 0.461, "unscreened_plasma_energy_eV": 1.29}, "undoped_in_a_uniform_background": {"gap_change_eV": 0.01, "fermi_level_below_the_valence_edge_eV": 0.181, "absorption_edge's_rise_eV": 0.364, "optical_mass_in_electron_masses": 0.466, "unscreened_plasma_energy_eV": 1.28}, "undoped_with_rigid_bands": {"fermi_level_below_the_valence_edge_eV": 0.182, "absorption_edge's_rise_eV": 0.354, "optical_mass_in_electron_masses": 0.463, "unscreened_plasma_energy_eV": 1.29, "states_at_the_fermi_level_per_eV_cm3": 4.7e+21}, "rigid_bands'_change_with_spin_orbit_coupling": {"fermi_level's_depth_eV": 0.095, "optical_mass_percent": 25}}, "band_at_the_fermi_surface": {"slope_over_the_undoped_band's": 1.01, "at_each_pair_of_k_points": [1.01, 1.01, 1.0, 1.0], "with_only_the_seven_nearest_put_down_to_the_array": 0.98, "with_the_array's_own_slowing": 0.93, "weight_kept_percent": 90, "on_the_dopant_percent": 4.8, "mostly_in_its_shell": "p", "on_the_replaced_atom_when_undoped_percent": 2.3}, "scattering_potential_for_holes_eV_ang3": 69.0}, "TASK, a meta-GGA made for band gaps": {"k_mesh": "6×6×6, shifted off Γ", "spin": "It was run without spin.", "outcome": "Each dopant gives 1 free hole to the host's valence band, or 5.6×10²⁰ cm⁻³.", "gap_change_eV": 0.007, "conduction_edge": {"shift_eV": 0.106, "weight_kept_percent": 98, "on_the_dopant_percent": 1.2}, "valence_edge": {"shift_eV": 0.099, "weight_kept_percent": 96, "on_the_dopant_percent": 3.9}, "free_holes": {"with_the_dopant": {"fermi_level_below_the_valence_edge_eV": 0.178, "fermi_level_below_the_conduction_edge_eV": 0.838, "absorption_edge's_rise_eV": 0.348, "optical_mass_in_electron_masses": 0.448, "unscreened_plasma_energy_eV": 1.31}, "undoped_in_a_uniform_background": {"gap_change_eV": 0.012, "fermi_level_below_the_valence_edge_eV": 0.187, "absorption_edge's_rise_eV": 0.362, "optical_mass_in_electron_masses": 0.454, "unscreened_plasma_energy_eV": 1.3}, "undoped_with_rigid_bands": {"fermi_level_below_the_valence_edge_eV": 0.188, "absorption_edge's_rise_eV": 0.351, "optical_mass_in_electron_masses": 0.451, "unscreened_plasma_energy_eV": 1.3, "states_at_the_fermi_level_per_eV_cm3": 4.5e+21}}, "band_at_the_fermi_surface": {"slope_over_the_undoped_band's": 1.01, "at_each_pair_of_k_points": [1.01, 1.01, 1.0, 1.0], "with_only_the_seven_nearest_put_down_to_the_array": 0.98, "with_the_array's_own_slowing": 0.93, "weight_kept_percent": 90, "on_the_dopant_percent": 4.9, "mostly_in_its_shell": "p", "on_the_replaced_atom_when_undoped_percent": 2.3}, "scattering_potential_for_holes_eV_ang3": 75.0}, "LAK, a meta-GGA made for gaps and bonding": {"k_mesh": "6×6×6, shifted off Γ", "spin": "It was run without spin.", "outcome": "Each dopant gives 1 free hole to the host's valence band, or 5.6×10²⁰ cm⁻³.", "gap_change_eV": -0.002, "conduction_edge": {"shift_eV": 0.095, "weight_kept_percent": 98, "on_the_dopant_percent": 1.1}, "valence_edge": {"shift_eV": 0.096, "weight_kept_percent": 95, "on_the_dopant_percent": 4.2}, "free_holes": {"with_the_dopant": {"fermi_level_below_the_valence_edge_eV": 0.165, "fermi_level_below_the_conduction_edge_eV": 0.751, "absorption_edge's_rise_eV": 0.319, "optical_mass_in_electron_masses": 0.479, "unscreened_plasma_energy_eV": 1.26}, "undoped_in_a_uniform_background": {"gap_change_eV": 0.005, "fermi_level_below_the_valence_edge_eV": 0.175, "absorption_edge's_rise_eV": 0.335, "optical_mass_in_electron_masses": 0.483, "unscreened_plasma_energy_eV": 1.26}, "undoped_with_rigid_bands": {"fermi_level_below_the_valence_edge_eV": 0.176, "absorption_edge's_rise_eV": 0.331, "optical_mass_in_electron_masses": 0.481, "unscreened_plasma_energy_eV": 1.26, "states_at_the_fermi_level_per_eV_cm3": 4.9e+21}}, "band_at_the_fermi_surface": {"slope_over_the_undoped_band's": 1.0, "at_each_pair_of_k_points": [1.0, 1.01, 1.0, 1.0], "with_only_the_seven_nearest_put_down_to_the_array": 0.97, "with_the_array's_own_slowing": 0.92, "weight_kept_percent": 89, "on_the_dopant_percent": 5.3, "mostly_in_its_shell": "p", "on_the_replaced_atom_when_undoped_percent": 2.3}, "scattering_potential_for_holes_eV_ang3": 72.0}}, "run_times": ["PBEsol relaxation of a doped cell in VASP, 6 runs (64 atoms): 177 to 546 s each on 8 vCPUs (AMD EPYC, Intel Xeon).", "r²SCAN relaxation of a doped cell in VASP, 2 runs (64 atoms): 839 to 6,064 s each on 32 vCPUs (AMD EPYC).", "r²SCAN bands of the doped cell in VASP (64 atoms): 1,015 s on 32 vCPUs (AMD EPYC).", "r²SCAN stress of the doped cell in VASP (64 atoms): 1,179 s on 32 vCPUs (AMD EPYC).", "r²SCAN stress of the undoped cell in VASP (64 atoms): 1,193 s on 32 vCPUs (AMD EPYC).", "r²SCAN bands of the undoped cell in VASP (64 atoms): 1,081 s on 32 vCPUs (AMD EPYC).", "r²SCAN bands of the undoped cell with carriers in a uniform background in VASP (64 atoms): 1,328 s on 32 vCPUs (AMD EPYC).", "TASK bands of the doped cell in VASP (64 atoms): 1,002 s on 32 vCPUs (AMD EPYC).", "TASK bands of the undoped cell in VASP (64 atoms): 1,298 s on 32 vCPUs (AMD EPYC).", "TASK bands of the undoped cell with carriers in a uniform background in VASP (64 atoms): 1,175 s on 32 vCPUs (AMD EPYC).", "LAK bands of the doped cell in VASP (64 atoms): 1,404 s on 32 vCPUs (AMD EPYC).", "LAK bands of the undoped cell in VASP (64 atoms): 1,475 s on 32 vCPUs (AMD EPYC).", "LAK bands of the undoped cell with carriers in a uniform background in VASP (64 atoms): 1,280 s on 32 vCPUs (AMD EPYC).", "HSE06 bands of the doped cell in VASP (64 atoms): 10,211 s on 32 vCPUs (AMD EPYC).", "HSE06 bands of the undoped cell in VASP (64 atoms): 7,566 s on 32 vCPUs (AMD EPYC).", "HSE06 bands of the undoped cell with carriers in a uniform background in VASP (64 atoms): 8,562 s on 32 vCPUs (AMD EPYC)."]}